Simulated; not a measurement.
{"formula": "CuInZrS3", "space_group": "P2_1/m", "property": "refractive index and optical absorption", "method": {"name": "r²SCAN by independent particles, moved to HSE06's gap, without excitons, local fields, phonons or spin–orbit coupling", "program": "dft", "known_error": "In our tests on 54 crystals with direct gaps over 1.2 eV, it missed the refractive index measured below the gap by 3% on average, while Abbe numbers were about a quarter too high, and absorption near the edge was often only half the measured."}, "notes": ["The onsets share the error of HSE06's gap. In our tests on nine compounds of Cu with an early transition metal, HSE06 was usually too wide, by 0.3 eV on average, and in two such oxides of Ag it was within 0.25.", "Coordinates of k are in the reciprocal axes of the conventional cell.", "The remaining notes are on the crystal's structure and ground state.", "r²SCAN puts Cu's and Ag's filled d levels too high, so such a compound's gap is typically 0.6 to 1.1 eV too narrow, and can close."], "caution": "Some of these results are doubtful; see the notes after them.", "structure": {"cell": {"a": 8.5, "b": 3.725, "c": 8.934, "beta": 110.17}, "sites": [["Cu", "2e", 0.0817, 0.25, 0.1022], ["In", "2e", 0.2173, 0.25, 0.75], ["Zr", "2e", 0.6847, 0.25, 0.6633], ["S", "2e", 0.1203, 0.25, 0.3695], ["S", "2e", 0.534, 0.25, 0.3476], ["S", "2e", 0.7865, 0.25, 0.9619]], "relaxed_in": "r²SCAN", "starting_structure": "a calculated one from the Alexandria database"}, "values": {"refractive_index_at_long_wavelengths": 3.09, "electronic_permittivity": 9.53, "refractive_index_at_589_nm": 3.64, "refractive_index_at_589_nm_by_polarisation": {"along a": 3.24, "along b": 3.68, "perpendicular to the ab plane": 3.97}, "birefringence_at_long_wavelengths": 0.17, "birefringence_at_589_nm": 0.731, "abbe_number": null, "onset_of_direct_absorption_at_1_per_μm_eV": 1.42, "onset_above_band_gap_eV": 0.38, "onset_of_direct_absorption_at_10_per_μm_eV": 2.26, "direct_absorption_at_589_nm_per_μm": 4.8, "efficiency_of_an_ideal_solar_cell_0.5_μm_thick_by_direct_absorption_percent": 24.3}, "ground_state": {"method": "r²SCAN", "program": "dft", "energy_above_hull_meV_per_atom": 43, "magnetic_order": "none"}, "notes_on_the_results": {"notes": ["Every transition is moved up by 0.39 eV, which makes the least direct gap 1.09 eV, as in HSE06. The band gap in HSE06 is 1.04 eV, and without phonons nothing is absorbed between the two.", "The transition across r²SCAN's least direct gap, at the zone-boundary point k = (0.5, 0, −0.5), is forbidden or nearly so: its Kane energy 2|p|²/m is under 0.01 eV. The first transition at that point whose mean Kane energy is 1 eV or more lies 1.64 eV higher.", "Direct absorption that is under 1 per μm, but can still matter in a thick piece, begins at the least direct gap of 1.09 eV.", "Some polarisation reaches 1 per μm at 1.39 eV, and at 1.50 eV all of them do, a spread of 0.11 eV. The first polarisation lies at 20° from a and the last perpendicular to the ab plane, 68° apart.", "Up to 8 eV, the mean ε₂, smoothed by 0.1 eV, has peaks of 13 at 2.9 eV and 9.3 at 5.3 eV.", "Light of 589 nm lies above the direct gap, so the index there is the real part of a complex one, which we haven't tested and which can change fast with the wavelength. The mean index rises by 0.4836 from 656 to 486 nm, for an Abbe number of 5.5, which doesn't count, since the crystal absorbs at or near those wavelengths.", "Sunlight (AM1.5G) offers 46.0 mA/cm² above the band gap of 1.04 eV, of which a film 500 nm thick on a mirror, with no reflection at its front, absorbs 35.4. With only the radiative loss of a perfect absorber with that gap, a film's efficiency would be 24.3%."]}, "run_times": {"this_property": ["HSE06 single point with band energies (12 atoms, 70 k-points, bands at 4 k-points): 27 s on 16 vCPUs (AMD EPYC).", "HSE06 single point (12 atoms, 70 k-points): 26 s on 16 vCPUs (AMD EPYC).", "r²SCAN single point with independent-particle optics (12 atoms, 120 k-points, 60-point k-mesh for the optics, 123 bands, k·p interpolation between the k-points): 63 s on 4 vCPUs (AMD EPYC).", "r²SCAN single point with independent-particle optics (12 atoms, 120 k-points, 1 k-point for the optics, 28 empty bands): 29 s on 4 vCPUs (AMD EPYC).", "Together these used 20 vCPU-minutes."]}}